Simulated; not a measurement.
{"formula": "Ca4Ga3Al", "space_group": "Pmm2", "property": "orbital make-up of the electronic states", "method": {"name": "r²SCAN, with Löwdin's projections of the states", "program": "our DFT code", "known_error": "In our tests on 61 crystals, our DFT code and VASP agreed within 0.05 eV on a centre and 1 point on a share nine times in ten, but another choice of orbitals often changes a share by 10 to 60% of itself, and typically moves a centre by 0.1 eV, or by 0.3 for an early metal's d and 0.7 for a metal's p."}, "notes": ["Our DFT code projects the states on free atoms' orbitals, made orthogonal by Löwdin's method, and our own script averages over energy, so counts and shares are approximate.", "A shell's centre is the mean energy of the middle 80% of its filled states, over all its element's atoms, and its marks are the means around their 10% and 90% points. Its count includes its share of the bonds, so a formally empty shell has one too.", "Energies are from the Fermi level, and states are counted down to −17 eV. A shell may have gaps between its marks, so its centre is a mean and needn't be a level. Weight in a distant band can pull a mark far out, and the centre too.", "Densities of states are of both spins, and are converged to about 5%, except beside narrow peaks and in dips. Those at the Fermi level are averaged over about 0.1 eV, so beside a steep edge they take in its tail.", "The rest of the states lies in shells that aren't named, such as most elements' outer s, or in no orbital, as between the atoms. Most metals' empty p shells aren't projected on, so their neighbours' counts and shares take in part of that weight.", "The empty d shell of Ca is projected on for the shares, and not for the counts.", "The d shell of Ca is wide enough to take in part of the neighbours' states, so its weight at the Fermi level can be too high."], "structure": {"cell": {"a": 4.124, "b": 4.393, "c": 11.569}, "sites": [["Ca", "1a", 0, 0, 0], ["Ca", "1b", 0, 0.5, 0.3], ["Ca", "1c", 0.5, 0, 0.5052], ["Ca", "1d", 0.5, 0.5, 0.7915], ["Ga", "1a", 0, 0, 0.7149], ["Ga", "1b", 0, 0.5, 0.5824], ["Ga", "1c", 0.5, 0, 0.2164], ["Al", "1d", 0.5, 0.5, 0.088]], "relaxed_in": "r²SCAN", "starting_structure": "a calculated one from the Alexandria database"}, "values": {"filled_shells": {"Ga 4s": {"electrons_per_atom": 1.4, "centre_eV": -6.0, "lower_mark_eV": -7.8, "upper_mark_eV": -2.7}, "Ga 4p": {"electrons_per_atom": 2.9, "centre_eV": -1.69, "lower_mark_eV": -5.0, "upper_mark_eV": -0.4}, "Al 3p": {"electrons_per_atom": 2.8, "centre_eV": -1.7, "lower_mark_eV": -5.4, "upper_mark_eV": -0.4}}, "states_at_the_fermi_level_per_eV_per_atom": 0.45, "mean_states_per_eV_per_atom_in_ranges_from_the_fermi_level": {"−1.5 to 0 eV": 0.64, "−0.3 to 0 eV": 0.49, "0 to 0.3 eV": 0.44, "0 to 1.5 eV": 0.58}, "shares_at_the_fermi_level_percent": {"Ga 4p": 41, "Ca 3d": 37, "Al 3p": 14, "Ga 4s": 2, "the rest": 6}, "states_at_the_fermi_level_per_eV_per_atom_of_its_element": {"Ca 3d": 0.33, "Ga 4s": 0.019, "Ga 4p": 0.49, "Al 3p": 0.49}}, "ground_state": {"method": "r²SCAN", "program": "our DFT code", "energy_above_hull_meV_per_atom": 18, "magnetic_order": "none"}, "notes_on_the_results": {"notes": ["Within 1.5 eV of the Fermi level the density of states, per eV and atom and averaged over about 0.1 eV, is highest (0.88) at −0.65 eV. Within 1.5 eV of the Fermi level it is lowest (0.44) at +0.10 eV."]}, "run_times": {"this_property": ["Our DFT code, r²SCAN single point with density of states, 2 runs (8 atoms, 216 k-points, 1,440-point k-mesh for the density of states): 33 to 37 s each on 16 vCPUs (AMD EPYC).", "Of these, the runs added for the analysis of the shells (methods run: r²SCAN) used 9.9 vCPU-minutes.", "Of these, the runs added for the analysis of the Fermi level (methods run: r²SCAN) used 8.8 vCPU-minutes.", "A calculation may also rest on runs that weren't added for it."]}}